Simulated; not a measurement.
{"formula": "Na5PaO5", "space_group": "C2/m", "property": "Bader charges", "method": {"name": "r²SCAN, with Bader's analysis of the density", "program": "our DFT code", "known_error": "In our tests on over 100 crystals, our DFT code's and VASP's mean charges of an element differed by 0.01 e in the median, and by about 0.3 e at most, in perchlorates, where our DFT code's match a calculation with all the electrons."}, "notes": ["A Bader charge is not an oxidation state: in a salt it's usually smaller, and in an alloy it also counts how the atoms share the space.", "Our own script averages the atoms' charges, and gives any maximum of the density on a bond between two like atoms of a non-metal or metalloid to those atoms.", "The values leave out spin–orbit coupling.", "The remaining notes are on the crystal's structure and ground state.", "Few compounds of Pa have been made, so a missing competing phase is likelier than usual.", "Where empty 5f levels set the gap, that in r²SCAN can be far narrower than a hybrid functional's, and we haven't tested it against measurement.", "With spin–orbit coupling a gap in r²SCAN is usually too narrow, so it needn't be nearer the real one than the gap without."], "values": {"mean_charges_e": {"Na": 0.85, "Pa": 2.85, "O": -1.42}, "mean_basin_volumes_Å3": {"Na": 9.0, "Pa": 16.1, "O": 18.9}}, "structure": {"cell": {"a": 11.064, "b": 4.599, "c": 6.623, "beta": 108.7}, "sites": [["Na", "2a", 0, 0, 0], ["Na", "4i", 0.296, 0, 0.1643], ["Na", "4i", 0.3179, 0, 0.6441], ["Pa", "2c", 0, 0, 0.5], ["O", "2d", 0, 0.5, 0.5], ["O", "4i", 0.1395, 0, 0.3358], ["O", "4i", 0.1504, 0, 0.8059]], "relaxed_in": "r²SCAN", "starting_structure": "a calculated one from the Alexandria database"}, "ground_state": {"method": "r²SCAN", "program": "our DFT code", "energy_above_hull_meV_per_atom": 0, "magnetic_order": "none"}, "notes_on_the_results": {"notes": ["The basins leave out 3% of the cell, where the density is under 0.001 electrons per bohr³."]}, "run_times": {"this_property": ["Our DFT code, r²SCAN single point with Bader charges (11 atoms, 240 k-points): 14 s on 4 vCPUs (AMD EPYC)."]}}